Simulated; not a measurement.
{"formula": "Ca", "space_group": "Fm-3m", "property": "the elastic constants, and the bulk, shear and Young's moduli", "method": {"name": "small strains, starting from the crystal as relaxed in vdW-DF-cx", "program": "VASP 6.6.1", "run_in": "vdW-DF-cx", "as_run": ["VASP strained the relaxed crystal, in vdW-DF-cx."], "in_general": "The cell is strained slightly along each independent direction, its atoms are relaxed, and the elastic constants are read from the stresses, in the ground state's own method and magnetic order. The moduli are Hill's means for a dense polycrystal at 0 K. They say how a perfect crystal gives at first, and nothing of when it yields or breaks. Our DFT code, VASP or ABINIT gives the forces and stresses, and our own scripts fit the constants to them. Outside our DFT code they also relax the atoms, and they correct VASP's stress for its cutoff."}, "notes": ["VASP strained the relaxed crystal, in vdW-DF-cx."], "caution": "Some of these results are doubtful; see the notes after them.", "values": {"bulk_modulus_in_GPa": 17, "shear_modulus_in_GPa": 8, "Young's_modulus_in_GPa": 21}, "structure": {"cell": {"a": 5.467}, "sites": [["Ca", "4a", 0, 0, 0]], "relaxed_in": "vdW-DF-cx", "starting_structure": "a measured one from the Crystallography Open Database"}, "notes_on_the_results": {"notes": ["Elastic constants in GPa (atoms relaxed under strains of about 2%): C₁₁ = 22.3, C₁₂ = 14.5, C₄₄ = 13.2.", "A polycrystal, by Hill's mean: bulk modulus 17.1 GPa, shear modulus 8.1 GPa, Young's modulus 21.0 GPa, Poisson's ratio 0.30. The crystal is so anisotropic that the mean is only a rough guide, since Reuss's and Voigt's bounds put the shear modulus between 6.7 and 9.5 GPa."]}, "run_times": {"this_calculation": ["The learned potential PET-OMat, finite-difference Hessian to precondition DFT's relaxation, 2 runs (1 atom): 1 s each on 4 vCPUs (AMD EPYC).", "VASP, vdW-DF-cx relaxation in a fixed cell for the elastic constants, 2 runs (1 atom, 21×21×21 k-mesh, 1 step): 58 to 64 s each on 16 vCPUs.", "Together these used 33 vCPU-minutes."]}}